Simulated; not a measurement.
{"step": "AlH3(N(CH3)3)* → AlH3* + N(CH3)3*", "covered_by": "Al*, 16 in the cell, or 15.8 a nm²", "face": "RhAl(110)", "about": "Part of a network of reactions for the thermal atomic layer deposition of RhAl on itself. The slab was cut from the crystal at rev-vdW-DF2's lattice (a = 2.990 Å), and is 6.4 Å thick, with its lowest 50% of atoms held and Al and Rh outermost. In rev-vdW-DF2 it had the lowest surface energy of 8 endings of 5 low-index faces that aren't polar, each in its smallest cell, at chemical potentials midway between those of the film's equilibria with its two neighbouring solids. In rev-vdW-DF2's tests of this slab with Cl, CO and an adatom, a finer k-mesh than the energies' moved an energy of adsorption by up to 0.04 eV (2.3%), a wider cell (where the site was the same) by 0.009 eV (0.5%), and more held layers by 0.06 eV (3.7%), where the percentages are of those energies' mean size.", "method": "Plane-wave PAW DFT in our DFT code. rev-vdW-DF2 made the structures and vibrations, from starts that learned potentials proposed, and r²SCAN+rVV10, optB88-vdW and RPBE are single points on those structures. optB88-vdW is close kin to rev-vdW-DF2, so their agreement shows little. RPBE has no dispersion, so it binds large fragments too weakly, to the slab and to each other. A star marks what is adsorbed. Energies are electronic, with no zero-point energy unless they say so. PET-MAD ran with D3 dispersion. The slab is Al32Rh32, with its lowest 32 atoms held, in a cell of 1.01 nm² by 27.5 Å, with a dipole correction. Its k-mesh is 2×2 shifted for structures and 3×3 for energies, which are extrapolated from a Gaussian smearing of 0.2 eV. Each energy had a search for lower electronic states. rev-vdW-DF2's also tested for a magnet, and the other methods have spin only where it found one. In a bond or a structure the slab's atoms are marked (s) and the layer's (l), and z is from the slab's highest atom under the layer alone. Atoms count as bonded within 1.22 times the sum of their covalent radii plus 0.1 Å, and hollows of different stacking aren't told apart. Wavenumbers are with the slab held still, so by the reduced mass the stretch of a bond to one of its atoms is too low, by up to about half where that atom is much the lighter. The layer is held still too, so the stretch of a heavy atom's bond to one of its light atoms can be several times too low. The layer serves as the surface. Its atoms stay near their places in the lowest arrangement found in which all touch the slab, and none of the slab's moves by over about 1.8 Å. Each energy is taken against that layer alone. Whatever the equation names is added to the whole layer. Whether such a layer would form, or last at a process's temperature, isn't tested here. Each reactant and product is at its lowest found, in a cell of its own with the whole layer.", "the_layer_alone_in_rev-vdW-DF2": {"copies_by_their_bonds": {"Al to 1 Al and 1 Rh": 4, "Al to 1 Al and 2 Rh": 4, "Al to 2 Al and 1 Rh": 4, "Al to 2 Al": 2, "Al to 2 Al and 2 Rh": 2}, "contacts_of_bonding_length_between_copies": {"Al–Al": 48}}, "search": "The learned potential PET-MAD began 18 scans and 40 guesses with the bonds half made, and refined the lowest. DFT tried 3 of its lowest paths, and a lower one may exist. Moves between sites are taken to be faster than the step.", "known_errors": ["Against 15 barriers of small molecules on Ru, Rh, Ir and NiAl, derived from measurements (three are those of functionals that match molecular beams, one of them RPBE), the mean absolute error was 0.41 eV (46% of the mean size) in rev-vdW-DF2, 0.50 (55%) in r²SCAN+rVV10, 0.35 (39%) in optB88-vdW and 0.16 (18%) in RPBE. On average rev-vdW-DF2 put the 7 from the gas 0.56 eV (77%) too low, the 5 splittings on the surface 0.29 eV (31%) too low and the 3 recombinations 0.28 eV (22%) too high. In rev-vdW-DF2, 29 differences between them of over 0.2 eV (0.87 on average) were 58% off, and 86% had the right sign. So rev-vdW-DF2 missed our pass mark (0.2 eV and 25%, with differences under 50% off and 85% right in sign). RPBE met it. Trends between faces are barely tested. No measured case had a halogen, a precursor or a large ligand, or was on Mo or a silicide.", "In all 26 whole reactions that were checked against tabulated enthalpies (of metal halides, carbonyls and RuO₄), all four methods put the way from the gaseous precursor to the film too far uphill, by a mean 1.6 to 1.9 eV a molecule (47% to 57% of the mean size). Their spread doesn't show this error, and how it's shared among the steps is unknown.", "That check is of clean faces. Among spectators only two values were checked, water's binding among O on Ru and CO's barrier to burning among O on Rh (with 0.44 of a layer, against the measured 0.5), and the mean absolute error was 0.18 eV (20% of the mean size) in rev-vdW-DF2, 0.33 (37%) in r²SCAN+rVV10, 0.18 (21%) in optB88-vdW and 0.27 (30%) in RPBE. These are too few for a pass.", "A lower arrangement may exist. A fragment that is no step's reactant has seldom had such a start.", "Of 161 random states and tops on covered faces, a search twice as long from another seed found one lower by over 0.1 eV for 29 (18%), by 1.12 eV at most, and only a higher one for 25. It found one for 1 of the 2 that had none.", "In 14 random cases with no spin in the narrower cells, VASP's r²SCAN+rVV10 gave the saddles' heights over their two ends within 0.008 eV of this program's on average (1.0% of their mean size), and 0.04 eV at worst."], "outcome": "The top is a saddle that was converged on DFT's forces, with a negative curvature along its mode. DFT relaxations from its two sides gave the structures before and after it. Those could stop at 0.05 eV/Å, so either may be a shelf and no true minimum.", "top_above_the_reactants_eV": {"covered": {"rev-vdW-DF2": 0.82, "r²SCAN+rVV10": 0.83, "optB88-vdW": 0.75, "RPBE": 0.58, "range": "0.25 eV, 34% of their mean size (0.08 eV without RPBE)"}, "clean": {"rev-vdW-DF2": 0.9, "r²SCAN+rVV10": 0.99, "optB88-vdW": 0.89, "RPBE": 0.81}}, "top_above_the_free_molecule_eV": {"covered": {"rev-vdW-DF2": -0.48, "r²SCAN+rVV10": -0.35, "optB88-vdW": -0.62, "RPBE": 0.09, "range": "0.71 eV, 184% of their mean size (0.27 eV without RPBE)", "signs": "differ, but only by RPBE's"}, "clean": {"rev-vdW-DF2": -2.28, "r²SCAN+rVV10": -2.64, "optB88-vdW": -2.14, "RPBE": -1.43}}, "rise_of_the_top_from_the_clean_face_eV": {"rev-vdW-DF2": 1.8, "r²SCAN+rVV10": 2.28, "optB88-vdW": 1.52, "RPBE": 1.52, "range": "0.76 eV, 43% of their mean size (0.76 eV without RPBE)", "signs": "agree"}, "rates": {"about": "By transition-state theory, at kT/h over the highest in free energy of the top and the two sides, with no tunnelling, diffusion or count of equivalent paths. Where two fragments meet, a constant is per site, and is to be multiplied by both coverages. The adsorbate's atoms vibrate harmonically on a rigid slab, with imaginary modes and those under 50 cm⁻¹ raised to that, which understates the entropy of what is loosely bound. They leave out the layer's own vibrations and the entropy of its arrangements. The products apart have no energy here, so no rise to them is counted.", "°C": [200, 300, 400], "forward": {"rev-vdW-DF2_zero_point_change_to_the_top_eV": -0.06, "rev-vdW-DF2_prefactor_over_the_top_at_300_°C_per_s": "1.4e+13", "log10_rate_constant_per_s": {"rev-vdW-DF2": [5.1, 6.5, 7.5], "r²SCAN+rVV10": [4.9, 6.3, 7.4], "optB88-vdW": [5.7, 7.1, 8.0], "RPBE": [7.6, 8.6, 9.3], "range": [2.7, 2.3, 1.9], "range_without_RPBE": [0.8, 0.8, 0.6]}}, "from_the_gas": {"about": "Of an ideal gas that is trapped at every collision, and then either leaves or takes this step, on 15 sites a nm².", "collisions_per_site_and_s_at_10_Pa": [8600.0, 7800.0, 7200.0], "log10_chance_per_collision": {"rev-vdW-DF2": [0.0, -0.2, -0.5], "r²SCAN+rVV10": [-0.6, -1.0, -1.4], "optB88-vdW": [0.0, 0.0, -0.1], "RPBE": [-5.2, -4.9, -4.7], "range": [5.2, 4.9, 4.6], "range_without_RPBE": [0.6, 1.0, 1.3]}}}, "in_rev-vdW-DF2": {"apart": {"AlH3(N(CH3)3)*": "Al to 3 Al; H to 1 Al (×2)"}, "along_the_path": {"before": {"eV_against_the_top_on_the_structures_mesh": -0.35, "parting_Al1–N6_Å": 2.17, "bonded": "Al to 3 Al; H to 1 Al (×2)"}, "top": {"eV_against_the_top_on_the_structures_mesh": 0.0, "parting_Al1–N6_Å": 3.4, "bonded": "Al to 3 Al; H to 1 Al (×2)"}, "after": {"eV_against_the_top_on_the_structures_mesh": -0.67, "parting_Al1–N6_Å": 4.09, "bonded": "Al to 3 Al; N to 1 Al; H to 1 Al (×2)"}}, "at_the_top": {"bonds_to_the_slab_Å": {"Al1–Al(l)": [2.59, 2.75, 2.9], "H16–Al(l)": [1.74], "H17–Al(l)": [1.77]}, "own_bonds_Å": {"C2–N6": 1.46, "N6–C7": 1.46, "N6–C11": 1.46, "Al1–H15": 1.59, "Al1–H16": 1.77, "Al1–H17": 1.75}, "bader_charge_e": "not given, as its basins were doubtful", "work_function_eV": {"the_layer_alone": 4.21, "with_it": 3.93}, "wavenumbers_cm-1": "33i 39 43 59 89 106 137 166 258 267 279 291 390 414 417 434 459 549 641 818 1019 1021 1033 1080 1084 1095 1169 1186 1247 1253 1270 1385 1388 1402 1420 1425 1428 1431 1448 1451 1456 1868 2817 2826 2837 2955 2963 2973 3001 3012 3025", "structure_Å": "Al1 0.00 0.00 4.63; C2 -3.38 -1.00 6.40; H3 -4.05 -1.10 7.28; H4 -3.89 -1.44 5.53; H5 -2.46 -1.58 6.59; N6 -3.04 0.39 6.11; C7 -4.24 1.16 5.82; H8 -4.92 1.22 6.69; H9 -3.96 2.19 5.52; H10 -4.78 0.70 4.98; C11 -2.34 0.99 7.25; H12 -2.98 1.03 8.15; H13 -1.43 0.42 7.48; H14 -2.04 2.02 6.99; H15 -0.13 -0.73 6.04; H16 1.64 0.67 4.62; H17 -0.63 1.62 4.48; Al(l) 0.06 -0.78 2.16; Al(l) -1.04 1.73 2.76; Al(l) 2.20 0.93 3.00"}}, "doubts": ["Some of these results are doubtful; see the notes after them."], "notes_on_the_results": {"doubts": ["AlH3(N(CH3)3)* moves distant atoms of the slab or the layer by up to 0.57 Å, so its energy may include a change of the face itself.", "In rev-vdW-DF2 1 of 5 starts of AlH3(N(CH3)3)* didn't stay as they were. The lowest of those moved an atom of the surface by 1.8 Å, 0.00 eV below the given state.", "On PET-MAD 16 of 112 starts of AlH3(N(CH3)3)* on the clean face broke up, so it may split as it lands. Its state is only the lowest that stayed whole.", "The top moves an atom of the slab or the layer by 0.97 Å, so it doesn't simply lie on the face as that was cut."]}, "run_times": ["a search for a fragment's layers with the learned potential PET-MAD (84 atoms): 952 s on 16 vCPUs (AMD EPYC).", "anneals by molecular dynamics, and relaxations with a learned potential, and not DFT (80 atoms): 127 s on one shared H100.", "relaxations with a learned potential, and not DFT (80 atoms): 1 s on one shared H100.", "rev-vdW-DF2 relaxation of a slab in our DFT code, 3 runs (80 atoms): 39 to 71 s each on 16 vCPUs (AMD EPYC).", "rev-vdW-DF2 single point on a slab in our DFT code, with a search for lower electronic states, 4 runs (80 to 97 atoms): 32 to 377 s each on 16 vCPUs (AMD EPYC, Intel Xeon).", "a search for a fragment's poses with the learned potential PET-MAD (97 atoms): 1,606 s on 16 vCPUs (Intel Xeon).", "a search for a step's saddles with the learned potential PET-MAD (97 atoms): 1,851 s on 16 vCPUs (Intel Xeon).", "rev-vdW-DF2 search for a saddle and its ends in our DFT code, with the learned potential PET-MAD choosing the steps (97 atoms): 2,206 s on 16 vCPUs (AMD EPYC).", "r²SCAN+rVV10 single point on a slab in our DFT code, with a search for lower electronic states, 2 runs (80 to 97 atoms): 160 to 458 s each on 16 vCPUs (Intel Xeon).", "optB88-vdW single point on a slab in our DFT code, with a search for lower electronic states, 2 runs (80 to 97 atoms): 41 to 44 s each on 16 vCPUs (AMD EPYC).", "RPBE single point on a slab in our DFT code, with a search for lower electronic states, 2 runs (80 to 97 atoms): 42 to 55 s each on 16 vCPUs (AMD EPYC, Intel Xeon).", "rev-vdW-DF2 force constants of an adsorbate by finite differences in our DFT code, 3 runs (97 atoms): 497 to 968 s each on 16 vCPUs (AMD EPYC, Intel Xeon)."]}